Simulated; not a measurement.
{"formula": "BiOBr", "space_group": "P4/nmm", "property": "relaxed structure and ground state", "method": {"name": "r²SCAN", "program": "VASP 6.6.1", "in_general": "The crystal is relaxed with density functional theory in VASP, a plane-wave PAW code, using r²SCAN, a meta-GGA functional, with spin. DFT starts from a learned potential's guess (PET-MAD or PET-OMat) where that lies near the starting structure, and from the starting structure too where the guess goes far. A few collinear magnetic orders are tried wherever a moment survives, and the relaxation keeps the starting symmetry unless such an order lowers it. All this is at 0 K, for perfectly ordered crystals, without zero-point energy, spin–orbit coupling, a Hubbard U or long-range dispersion forces. VASP gives the energies, forces and stresses, and our own optimiser moves the atoms and the cell, with the stress corrected for the finite cutoff.", "caveats": ["Spin–orbit coupling, which is left out, may narrow this gap. In our tests on 266 insulators with bismuth, pooled over methods from PBE and r²SCAN to hybrids and G₀W₀, it took 0.45 eV off the gap in the median, and up to 1.7."]}, "structure": {"origin_choice": 2, "cell": {"a": 3.927, "c": 8.532}, "sites": [["Bi", "2c", 0.25, 0.25, 0.1463], ["O", "2a", 0.75, 0.25, 0], ["Br", "2c", 0.25, 0.25, 0.6685]], "relaxed_in": "r²SCAN", "starting_structure": "a measured one from the Crystallography Open Database", "before_relaxation": {"space_group": "P4/nmm", "origin_choice": 2, "cell": {"a": 3.916, "c": 8.077}, "sites": [["Bi", "2c", 0.25, 0.25, 0.154], ["O", "2a", 0.75, 0.25, 0], ["Br", "2c", 0.25, 0.25, 0.653]]}}, "values": {"volume_Å3_per_atom": 21.93, "density_g_per_cm3": 7.69, "formation_energy_eV_per_atom": -1.243, "cohesive_energy_eV_per_atom": 3.37, "band_gap_eV": 2.63, "least_direct_gap_eV": 2.87, "magnetic_order": "none"}, "measured": ["Measured at an unlisted temperature: a = 3.916 Å and c = 8.077 Å (Wyckoff, Crystal Structures, volume 1, 1963; COD 9009161). The relaxed volume is 6.2% larger. In the measured cell, the relaxed fractional coordinates put every atom within 0.13 Å of its measured place."], "notes_on_the_results": {"notes": ["Relaxed BiOBr: space group P4/nmm, 6 atoms in the primitive cell, 21.93 Å³ per atom, 7.69 g/cm³", "Neighbours: Bi has 4 O at 2.33 Å and 4 Br at 3.20 Å [BiO₄Br₄ square antiprism]. O has 4 Bi at 2.33 Å. Br has 4 Bi at 3.20 Å. The shortest Bi–Bi distance is 3.73 Å.", "The strongest bonds, judged by their lengths, form layers, and the shortest contact between those is Br–Br at 4.00 Å.", "Formation energy: −1.243 eV per atom, from rhombohedral Bi (space group R-3m), O₂ molecules and solid Br₂ (space group Cmce).", "Magnetism: no moments survive from a start with parallel spins.", "Band gap (r²SCAN): 2.63 eV, indirect, from a point near k = (0.4, 0, 0.46) to Z. The least direct gap is 2.87 eV, at Z. Spin–orbit coupling, which is left out, may narrow this gap. In our tests on 266 insulators with bismuth, pooled over methods from PBE and r²SCAN to hybrids and G₀W₀, it took 0.45 eV off the gap in the median, and up to 1.7. Here k is in the reciprocal axes of the conventional cell."]}, "run_times": {"this_calculation": ["VASP, r²SCAN single point (6 atoms, 75 k-points, spin-polarised, light settings): 63 s on 4 vCPUs (Intel Xeon).", "The learned potential PET-OMat, finite-difference Hessian to precondition DFT's relaxation, 2 runs (6 atoms): 11 to 15 s each on 4 vCPUs (AMD EPYC).", "VASP, r²SCAN relaxation, 2 runs (6 atoms): 2.5 min (75 k-points, 4 steps) and 3.1 min (144 k-points, 3 steps) on 4 vCPUs (AMD EPYC).", "VASP, r²SCAN single point with band energies (6 atoms, 64 k-points, bands at 99 k-points): 2.5 min on 4 vCPUs (AMD EPYC).", "Together these used 38 vCPU-minutes."]}}